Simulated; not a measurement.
{"formula": "Rb4Ta2S11", "space_group": "Pca2_1", "property": "band gap", "method": {"name": "HSE06, without phonons or spin–orbit coupling, but for the values that name the coupling", "program": "dft", "known_error": "In our tests on 150 semiconductors to which it gave 1 to 4 eV, HSE06 missed the measured gap by 0.3 eV on average, and was up to about 1 eV too narrow in ionic ones."}, "notes": ["The change that spin–orbit coupling makes to the gap is from HSE06 made self-consistent with it.", "Coordinates of k are in the reciprocal axes of the conventional cell."], "values": {"band_gap_eV": 2.61, "gap_type": "direct", "valence_top_at": "zone-boundary point k = (0, 0.5, 0)", "conduction_bottom_at": "zone-boundary point k = (0, 0.5, 0)", "least_direct_gap_eV": 2.61, "band_gap_with_spin_orbit_eV": 2.6, "least_direct_gap_with_spin_orbit_eV": 2.6}, "structure": {"cell": {"a": 13.38, "b": 7.675, "c": 18.049}, "sites": [["Rb", "4a", 0.0403, 0.2007, 0], ["Rb", "4a", 0.0786, 0.1801, 0.3009], ["Rb", "4a", 0.21, 0.8081, 0.1518], ["Rb", "4a", 0.2309, 0.6552, 0.9006], ["Ta", "4a", 0.0714, 0.2613, 0.7457], ["Ta", "4a", 0.1243, 0.2151, 0.5589], ["S", "4a", 0.0238, 0.4681, 0.6453], ["S", "4a", 0.0326, 0.0346, 0.6512], ["S", "4a", 0.0414, 0.7512, 0.0047], ["S", "4a", 0.0661, 0.4085, 0.4562], ["S", "4a", 0.0719, 0.7454, 0.3095], ["S", "4a", 0.1066, 0.5727, 0.7322], ["S", "4a", 0.1691, 0.0229, 0.8012], ["S", "4a", 0.1882, 0.2629, 0.852], ["S", "4a", 0.1926, 0.9972, 0.4935], ["S", "4a", 0.2365, 0.4183, 0.0745], ["S", "4a", 0.2491, 0.2415, 0.6609]], "relaxed_in": "r²SCAN+rVV10", "starting_structure": "a measured one from the Crystallography Open Database"}, "ground_state": {"method": "r²SCAN+rVV10", "program": "dft", "energy_above_hull_meV_per_atom": 3, "band_gap_eV": 1.94, "band_gap_with_spin_orbit_eV": 1.92, "magnetic_order": "none"}, "notes_on_the_results": {"notes": ["The conduction bands are as low at a point near k = (0.22, 0.5, 0), to within 0.01 eV."]}, "run_times": {"this_property": ["HSE06 single point with band energies, 2 runs (68 atoms, 4 k-points, bands at 1 k-point): 54 to 60 s each on 32 vCPUs (AMD EPYC).", "HSE06+SOC single point with band energies (68 atoms, 4 k-points, bands at 1 k-point): 8.8 min on 32 vCPUs (Intel Xeon).", "Together these used 5.7 vCPU-hours."]}}